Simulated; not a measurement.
{"subject": "Segregation of B as an interstitial to the Σ11 (113)[1-10] symmetric tilt boundary of CoSi2 (fluorite)", "series": ["Guests as interstitials at the Σ11 (113)[1-10] symmetric tilt boundary of CoSi2 (fluorite), in which the guest changes", "B as an interstitial at the grain boundaries of CoSi2 (fluorite), in which the boundary changes"], "method": "Plane-wave PAW r²SCAN, at a cutoff of 510 eV, with no spin–orbit coupling, zero-point energy or entropy. The periodic cell has 180 sites and one guest for every 0.94 nm² of the boundary, 8.4 Å from its images. Its size is fixed, and its second boundary, whose atoms are held, is 12.1 Å away. The learned potential PET-MAD proposed forms at the boundary from 78 starts. r²SCAN relaxed 9 of those forms, mostly the likeliest to be lowest. The perfect crystal, in a cell of 96 sites, was searched likewise. The potential also started the guest on the host's sites, with that atom pushed into a hole or onto the face, and in further holes. Forms that DFT found lower from those are included. Throughout, the perfect crystal included, the guest is an added atom. It may prefer another sort of site, which isn't compared here. A guest beside a vacancy wasn't tried, and a large one may lie lower there. Relaxations ran to 0.015 eV/Å, looser than the program's default, on 4 k-points with a Gaussian smearing of 0.25 eV. Each energy is a single point on 25 k-points, at a smearing of 0.15 eV, with a search for lower electronic states, extrapolated to no smearing. In those the program solves a few k-points and interpolates to the rest, which isn't its default, and the search's trials take a coarser mesh. The other cells' meshes are about as dense. The other methods are such single points on r²SCAN's lowest structures, scaled to their own volume of CoSi2: PBEsol (390 eV, lengths × 0.9993) and RPBE (390 eV, lengths × 1.0144). Neighbours are an element's atoms up to 1.25 times as far as its nearest. A Bader charge is left out where the program warned that the basins are ill-defined. A segregation energy is a form's energy less that of the guest's lowest form in the perfect crystal, so a negative one means that the boundary binds it. Whether the guest would dissolve or precipitate isn't tested.", "known_errors": "In our tests on 6 cases in conducting compounds, twice the area moved the lowest segregation energy by 0.03 eV on average (3% of the mean size, and at most 0.05 eV), and the change in the work of separation by 0.02 eV on average (2% of the mean size, and at most 0.03 eV). Harder searches on other potentials found a form over 0.05 eV lower, in the bulk or at the boundary, in 1 of 20 random cases, and on the faces in 1 of 20. The wider cells were of NiAl, RuAl and TiN, the searches were in those, ZrN and TaN, and neither had a silicide or an antisite. An added guest in a conducting compound has many forms. ", "lab_check": "Too few measurements could be compared to pass or fail our segregation energies in conducting compounds. Against the only one, a loosely measured free energy in NiAl, r²SCAN bound the guest too strongly, by 438% of the measured size.", "clean_boundary": {"method": "r²SCAN", "crystal": "fluorite", "sigma": 11, "disorientation_deg": 50.48, "energy_J_m2": 1.024, "excess_volume_A": 0.06, "work_of_separation_J_m2": 3.26, "roomiest_hole_radius_A": 2.29, "roomiest_hole_radius_in_the_bulk_A": 2.3, "repeat_in_coincidence_cells": 2, "found_by": "A search of 2,272 trials on interatomic potentials, ranked by the learned PET-MAD, varied the grains' slide, the boundary's number of atoms and its repeat, at the crystal's composition. r²SCAN relaxed the lowest candidates, and this is the lowest of those that ended soundly, or the simplest that ties with it."}, "in_the_perfect_crystal": [{"form": "on a site of Co, whose atom it has pushed into a hole", "r²SCAN": {"site_without_the_guest": {"neighbours": "8 Si at a mean 2.30 Å", "Voronoi_volume_A3": 10.6}, "guest_to_the_pushed_atom_A": 4.66, "guest_to_neighbours_A": {"Si": [2.19, 2.24, 2.27, 2.28, 2.28, 2.32, 2.32, 2.32]}, "guest_Voronoi_volume_A3": 10.2, "largest_move_of_the_host_but_for_the_pushed_atom_A": 0.17, "guest_Bader_charge_e": -1.62}}, {"form": "interstitial", "r²SCAN": {"nearest_site_of_the_clean_cell_A": 1.35, "guest_to_neighbours_A": {"Si": [1.87, 2.27, 2.27, 2.27], "Co": [2.05, 2.05, 2.05]}, "guest_Voronoi_volume_A3": 9.2, "largest_move_of_the_host_A": 0.52, "guest_Bader_charge_e": -0.97, "above_the_lowest_eV": 1.61}}], "at_the_boundary": [{"form": "interstitial, with an atom of Co pushed out of its site, on the plane", "such_places_per_nm2": 2.13, "r²SCAN": {"site_without_the_guest": {"neighbours": "7 Si at a mean 2.35 Å and 5 Co at a mean 2.65 Å", "Voronoi_volume_A3": 10.9}, "guest_to_the_pushed_atom_A": 3.97, "guest_off_that_site_A": 1.55, "guest_to_neighbours_A": {"Co": [2.03, 2.04], "Si": [2.09, 2.13, 2.15, 2.17]}, "guest_Voronoi_volume_A3": 10.4, "largest_move_of_the_host_but_for_the_pushed_atom_A": 0.34, "guest_Bader_charge_e": -1.41, "segregation_energy_eV": -0.01}}, {"form": "interstitial, on the plane", "such_places_per_nm2": 2.13, "r²SCAN": {"nearest_site_of_the_clean_cell_A": 1.85, "guest_to_neighbours_A": {"Co": [2.05, 2.06], "Si": [2.1, 2.11, 2.16, 2.21]}, "guest_Voronoi_volume_A3": 10.6, "largest_move_of_the_host_A": 0.46, "guest_Bader_charge_e": -1.36, "segregation_energy_eV": 0.05}}, {"form": "interstitial, 2.1 Å from the plane", "such_places_per_nm2": 2.13, "r²SCAN": {"nearest_site_of_the_clean_cell_A": 1.02, "guest_to_neighbours_A": {"Co": [1.89, 2.01], "Si": [1.96, 2.05, 2.2, 2.25]}, "guest_Voronoi_volume_A3": 10.1, "largest_move_of_the_host_A": 0.95, "segregation_energy_eV": 0.34}}, {"form": "interstitial, 2.1 Å from the plane", "such_places_per_nm2": 2.13, "r²SCAN": {"nearest_site_of_the_clean_cell_A": 0.9, "guest_to_neighbours_A": {"Co": [1.89, 2.02], "Si": [1.96, 2.06, 2.2, 2.22]}, "guest_Voronoi_volume_A3": 10.0, "largest_move_of_the_host_A": 1.07, "segregation_energy_eV": 0.37}}, {"form": "interstitial, 2.2 Å from the plane", "such_places_per_nm2": 2.13, "r²SCAN": {"nearest_site_of_the_clean_cell_A": 1.01, "guest_to_neighbours_A": {"Co": [1.89, 2.04], "Si": [1.95, 2.07, 2.19, 2.3]}, "guest_Voronoi_volume_A3": 10.3, "largest_move_of_the_host_A": 0.95, "segregation_energy_eV": 0.39}}, {"form": "interstitial, on the plane", "such_places_per_nm2": 2.13, "r²SCAN": {"nearest_site_of_the_clean_cell_A": 1.17, "guest_to_neighbours_A": {"Si": [1.94, 1.97, 1.99], "Co": [1.99, 2.21, 2.28]}, "guest_Voronoi_volume_A3": 10.0, "largest_move_of_the_host_A": 0.78, "guest_Bader_charge_e": -1.77, "segregation_energy_eV": 0.45}}], "lowest_form": {"segregation_energy_eV": {"r²SCAN": -0.01, "PBEsol": 0.0, "RPBE": -0.18}, "agreement": "In RPBE the boundary binds the guest. In r²SCAN and PBEsol the value is within 0.05 eV of zero. They span 0.18 eV, or 100% of the largest."}, "cohesion": {"method": "The cell is parted at the weakest cut that was found for the clean boundary (others may be as weak) by 13 Å of vacuum, with a dipole correction, and relaxed. The change in the work of separation is the guest's energy on the faces less that in its lowest form at the boundary (Rice and Wang's measure), so a positive one strengthens it and a negative one embrittles it. This is ideal brittle parting, with no plasticity, and it matters only as far as the guest gathers there. r²SCAN relaxed 9 of the potential's forms on the faces.", "lab_check": "Too few measurements could be compared to pass or fail our changes to cohesion in conducting compounds. r²SCAN had the right sign for 0 of 2 guests that mechanical tests find to strengthen NiAl's boundaries, or for 2 of 2 with the guest left where the cut finds it. No other compound was checked.", "doubts": ["Some of these results are doubtful; see the notes after them."], "with_the_guest_in_its_lowest_form_on_or_just_under_either_face": {"form": "added, 0.6 Å beneath the outermost plane of a face that ends in Co and Si, though open to the vacuum, on a site of Co, whose atom it has pushed out", "r²SCAN": {"site_without_the_guest": {"neighbours": "5 Si at a mean 2.28 Å"}, "guest_to_the_pushed_atom_A": 4.2, "guest_off_that_site_A": 0.39, "guest_to_neighbours_A": {"Si": [2.01, 2.03, 2.07, 2.1]}, "largest_move_of_the_host_but_for_the_pushed_atom_A": 0.39, "guest_Bader_charge_e": -1.93, "change_in_work_function_eV": -0.11, "segregation_energy_eV": -1.07}, "change_in_work_of_separation_eV_per_guest": {"r²SCAN": -1.06, "PBEsol": -1.0, "RPBE": -0.84}}, "with_the_guest_left_where_that_cut_finds_it": {"form": "added, 1.3 Å beneath the outermost plane of a face that ends in Co and Si, though open to the vacuum, with an atom or more of the host on another's site", "r²SCAN": {"site_without_the_guest": {"neighbours": "8 Si at a mean 2.30 Å", "Voronoi_volume_A3": 10.6}, "guest_to_the_pushed_atom_A": 3.79, "guest_off_that_site_A": 2.22, "guest_to_neighbours_A": {"Si": [1.98, 2.04, 2.27, 2.39], "Co": [1.99, 2.13]}, "largest_move_of_the_host_but_for_the_pushed_atom_A": 4.14, "guest_Bader_charge_e": -1.1, "change_in_work_function_eV": -0.06}}, "notes_on_the_results": {"doubts": ["In a form that counts on the faces, the pushed Co atom lies 4.2 Å from the guest. So they're nearly two separate defects, which may gain more by parting further than was allowed.", "A form that counts on the faces moves three or more of the host's atoms by over 0.6 Å in this narrow cell, so its energy may depend on the coverage. ", "In r²SCAN, on the faces, the cell without the guest is magnetic, which may be an artefact.", "So its faces are metastable, and the value of a guest that disturbs them is unsure by up to about 0.6 eV.", "In the form that the cut leaves, the pushed Co atom's empty site is on the other face, and not the one that is described, and the value includes that atom's crossing."]}}, "structure": {"about": "The lowest form at the boundary, relaxed in r²SCAN, in Å, from the guest outwards. The boundary is normal to z.", "cell": [[9.397, 6.233, 0.0], [-5.638, 6.233, 0.0], [0.0, 0.0, 24.167]], "atoms": "B 0.00 0.00 0.00; Co -1.85 0.83 -0.13; Co 1.86 0.84 0.01; Si 0.03 1.30 1.63; Si 0.02 1.36 -1.65; Si 1.51 -1.52 -0.02; Si -1.54 -1.53 -0.04; Si -1.83 -0.34 -2.43; Si 1.96 -0.39 2.39; Si 1.94 -0.33 -2.42; Si -1.78 -0.42 2.55; Si 0.03 -3.34 1.11; Si 0.07 -3.33 -1.17; Co 0.08 0.21 3.58; Co 0.06 0.29 -3.59; Si -1.82 2.97 1.11; Si 1.93 2.91 -1.13; Si 1.96 2.93 1.15; Si -1.82 3.07 -1.12; Co -1.84 -2.62 2.04; Co -1.81 -2.61 -2.09; Co 1.93 -2.57 -2.08; Co 1.91 -2.63 2.03; Si 0.06 -2.00 -3.35; Si 0.06 -2.08 3.32; Co -3.66 -0.92 1.24; Co 0.08 3.57 2.08; Si -3.68 1.34 1.48; Si -3.68 1.32 -1.54; Co 0.09 3.66 -2.08; Si 3.80 1.24 -1.46; Si 3.83 1.20 1.42; Si 0.15 4.60 0.04; Si 0.07 2.46 4.12; Si 0.06 2.54 -4.14; Si -3.71 -3.27 -1.17; Si -3.67 -3.38 1.08; Co -3.71 0.21 3.54; Co -3.68 0.28 -3.58; Co 3.83 0.21 3.49; Si -1.83 0.78 4.82; Co 3.80 0.29 -3.56; Si -1.82 0.85 -4.83; Si 1.96 0.76 4.81; Si 1.93 0.84 -4.83; Si -3.70 -2.01 -3.34; Si -3.70 -2.12 3.35; Si -1.82 -4.87 -1.56; Si 3.81 -2.00 -3.33; Si 3.81 -2.07 3.30; Si -1.82 -5.00 1.49; Co 3.79 3.61 -2.08; Co -5.59 0.76 -0.03; Co 3.87 3.57 2.03; Si 1.96 4.15 3.32; Si 0.07 -0.93 5.62; Si 0.06 -0.84 -5.64; Si 1.95 4.19 -3.41; Si -5.57 -1.63 -0.02; Co 5.76 0.72 -0.05; Co 1.96 5.32 -1.30; Si -1.82 -3.78 4.06; Si -1.81 -3.72 -4.13; Si 1.94 -3.70 -4.11; Si -5.50 -0.31 -2.41; Si -3.70 2.46 4.07; Si 3.83 2.45 4.07; Si -5.62 -0.37 2.38; Si 5.63 -0.28 -2.40; Si 5.69 -0.37 2.31; Si 3.81 2.52 -4.13; Co 0.06 -3.14 -5.32; Co 0.06 -3.23 5.28; Co -1.83 3.02 5.28; Co 1.96 3.01 5.29; Co -1.82 3.11 -5.31; Co 1.94 3.09 -5.36; Si -3.70 -0.92 5.61; Si -3.69 -0.84 -5.64; Si 3.82 -0.91 5.58; Si 3.81 -0.83 -5.63; Co -1.82 -0.35 6.78; Co -1.82 -0.25 -6.82; Co 1.95 -0.37 6.81; Co 1.94 -0.26 -6.83; Co -1.81 -5.97 -3.56; Co -3.70 -3.14 -5.32; Co -1.83 -6.03 3.51; Co -3.69 -3.23 5.30; Si -1.81 -2.66 6.47; Si -1.82 -2.55 -6.51; Si 1.94 -2.66 6.47; Si 1.94 -2.56 -6.52; Si 0.07 3.58 6.46; Si -5.58 0.75 4.80; Si -5.58 0.84 -4.82; Si 5.70 0.76 4.76; Si 0.06 3.68 -6.52; Si 5.71 0.84 -4.80; Si -1.81 1.90 7.28; Si 1.94 1.89 7.28; Si -1.82 2.01 -7.33; Si 1.95 1.99 -7.35; Si 1.94 5.32 5.59; Si 0.06 0.20 7.99; Si 0.06 0.32 -8.02; Si 1.94 5.40 -5.64; Si 3.83 3.57 6.48; Si 3.83 3.67 -6.53; Si 0.07 -4.23 -7.34; Si 0.05 -4.34 7.28; Co -5.58 -0.37 6.80; Si -3.69 0.20 8.00; Co -5.57 -0.26 -6.82; Si -3.70 0.32 -8.01; Co 5.70 -0.35 6.76; Si 3.83 0.20 7.99; Co 5.70 -0.25 -6.80; Co 0.06 2.45 8.53; Si 3.82 0.32 -8.01; Co 0.06 2.57 -8.59; Si -1.82 -1.48 8.71; Si -1.83 -1.39 -8.78; Si 1.95 -1.51 8.77; Si 1.95 -1.39 -8.80; Si 5.71 1.89 7.29; Si 5.69 2.01 -7.34; Co -1.82 -3.66 -8.58; Co -1.82 -3.79 8.54; Co 1.95 -3.67 -8.61; Co -3.69 2.43 8.53; Co 3.82 2.44 8.54; Co 3.82 2.57 -8.62; Si 0.05 4.76 8.70; Si 0.05 4.85 -8.78; Co 0.05 -0.82 -10.01; Co 0.03 -0.96 10.02; Si -1.82 -5.92 -8.01; Si -1.82 -6.03 7.99; Si 0.13 -3.24 9.71; Si 0.07 -3.10 -9.77; Si -1.90 3.02 9.73; Si 2.01 3.00 9.71; Si -1.82 3.16 -9.78; Si 1.94 3.13 -9.78; Si -5.57 -1.51 8.77; Si -5.57 -1.39 -8.80; Si 0.09 1.32 10.51; Si 0.07 1.52 -10.57; Co -3.69 -0.76 -10.03; Co -3.67 -0.90 10.04; Co 3.83 -0.76 -10.03; Co 3.85 -0.90 10.04; Si -3.70 -3.07 -9.78; Si -3.78 -3.22 9.73; Si -1.80 -0.08 -10.93; Si -1.82 -0.17 10.98; Si 1.93 -0.15 -10.96; Si 1.93 -0.34 10.98; Co -1.82 -2.64 10.79; Si -3.71 1.46 10.63; Co 0.06 3.59 10.79; Si 3.81 1.46 10.63; Si -3.71 1.58 -10.68; Si 3.81 1.58 -10.68; Co 1.91 5.28 10.02; Co 1.93 5.41 -10.01; Si -1.81 -4.71 -10.57; Si -1.79 -4.91 10.51; Si -0.06 -1.87 -12.02; Si -5.59 -0.15 -10.96; Si -5.58 -0.34 10.98; Si 5.71 -0.08 -10.93; Co 1.87 1.96 12.03; Si 5.70 -0.17 10.98; Co -1.76 2.02 12.08; Si -3.57 -1.84 -12.03; Co -0.01 -4.27 12.03; Si 3.95 -1.84 -12.03; Si 1.81 4.36 -12.02; Co -3.64 -4.21 12.08"}, "notes_on_the_results": {"doubts": ["In a form that counts in the perfect crystal, the pushed Co atom lies 4.7 Å from the guest. So they're nearly two separate defects, which in our tests of CoSi2 gained nothing by parting further."]}, "run_times": ["relaxations with the learned potential PET-MAD, which propose the guest's sites, 4 runs (96 to 180 atoms): 114 to 642 s each on 16 vCPUs (AMD EPYC).", "r²SCAN relaxation, 23 runs (96 to 181 atoms): 70 to 496 s each on 8 vCPUs (AMD EPYC).", "r²SCAN single point, with a search for lower electronic states, in the DFT code, 3 runs (96 to 97 atoms): 429 to 477 s each on 8 vCPUs (AMD EPYC).", "PBEsol stresses of the perfect crystal, for its lattice, in the DFT code (3 atoms): 6 s on 16 vCPUs (AMD EPYC).", "PBEsol single point, with a search for lower electronic states, in the DFT code, 2 runs (96 to 97 atoms): 167 to 176 s each on 8 vCPUs (AMD EPYC).", "RPBE stresses of the perfect crystal, for its lattice, in the DFT code (3 atoms): 6 s on 16 vCPUs (AMD EPYC).", "RPBE single point, with a search for lower electronic states, in the DFT code, 2 runs (96 to 97 atoms): 163 to 180 s each on 8 vCPUs (AMD EPYC).", "r²SCAN single point, with a search for lower electronic states, in the DFT code, 7 runs (180 to 181 atoms): 58 to 111 s each on one H200.", "r²SCAN single point, with a search for lower electronic states, in the DFT code, 6 runs (181 atoms): 74 to 115 s each on one H100.", "PBEsol single point, with a search for lower electronic states, in the DFT code, 3 runs (181 atoms): 29 to 40 s each on one H100.", "PBEsol single point, with a search for lower electronic states, in the DFT code, 2 runs (180 atoms): 21 to 32 s each on one H200.", "RPBE single point, with a search for lower electronic states, in the DFT code, 4 runs (180 to 181 atoms): 39 to 67 s each on one H100.", "RPBE single point, with a search for lower electronic states, in the DFT code (180 atoms): 23 s on one H200.", "r²SCAN relaxation, 20 runs (180 to 181 atoms): 21 to 72 s each on one H100.", "r²SCAN relaxation, 5 runs (180 to 181 atoms): 16 to 43 s each on one H200."]}